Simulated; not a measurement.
{"formula": "TbWB4", "space_group": "Pbam", "property": "band gap", "method": {"name": "HSE06, without phonons or spin–orbit coupling", "program": "our DFT code", "known_error": "We have no test on a narrow gap among heavy atoms with 4f electrons in the core, and in our tests on 56 compounds of Tl, Pb or Bi, HSE06 without spin–orbit coupling missed the measured gap by 0.5 eV on average, and was usually too wide."}, "notes": ["HSE06's band edges were sought on its k-mesh, at points where the ground state's bands lie at or near their edges, and where its own levels pointed to a narrower gap. So a place that symmetry doesn't fix is usually taken from those bands, and is only rough.", "Real 4f levels can lie within the gap, and absorb light below it.", "Coordinates of k are in the reciprocal axes of the conventional cell.", "The remaining notes are on the crystal's structure and ground state.", "Tb is calculated as trivalent, with its 4f electrons held in the core, so their moment and levels are left out. Its PAW file is pslibrary's, regenerated with an added f projector that was set by agreement with VASP.", "The ground state's values with spin–orbit coupling are our DFT code's without it, plus the changes that VASP finds in r²SCAN, since our DFT code can't add it with our PAW files that hold 4f electrons in the core."], "caution": "Some of these results are doubtful; see the notes after them.", "values": {"band_gap_eV": 0.37, "gap_type": "indirect", "valence_top_at": "zone-boundary point k = (0.5, 0, 0)", "conduction_bottom_at": "near k = (0.38, 0, 0.11)", "least_direct_gap_eV": 0.52, "least_direct_gap_at": "near k = (0.35, 0, 0)", "band_gap_with_spin_orbit_eV": null}, "structure": {"cell": {"a": 6.034, "b": 11.665, "c": 3.627}, "sites": [["Tb", "4g", 0.127, 0.1495, 0], ["W", "4g", 0.1296, 0.4161, 0], ["B", "4h", 0.0242, 0.6928, 0.5], ["B", "4h", 0.1135, 0.5471, 0.5], ["B", "4h", 0.1344, 0.968, 0.5], ["B", "4h", 0.2144, 0.814, 0.5]], "relaxed_in": "r²SCAN", "starting_structure": "a calculated one from the Materials Project"}, "ground_state": {"method": "r²SCAN", "program": "our DFT code", "energy_above_hull_meV_per_atom": 0, "band_gap_eV": 0.25, "band_gap_with_spin_orbit_eV": 0.27, "magnetic_order_without_4f_moments": "none"}, "notes_on_the_results": {"notes": ["At their nearest, the two edges' k-points lie 0.23 Å⁻¹ apart.", "The gap with spin–orbit coupling isn't calculated, since our PAW files with 4f electrons in the core are only scalar-relativistic. The change that VASP finds in the ground state's gap can't stand in for it, since that gap is closed or may be inverted.", "Spin–orbit coupling, which is left out, may narrow this gap, or close or invert one so narrow."]}, "run_times": {"this_property": ["Our DFT code, HSE06 single point with band energies, 3 runs (24 atoms, 64 k-points): from 4.8 min (bands at 5 k-points) to 5.5 min (bands at 7 k-points) on 16 vCPUs (AMD EPYC), summing to 16 min."]}}